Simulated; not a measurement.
{"formula": "CsLiPb2Cl6", "space_group": "P1", "property": "refractive index and optical absorption", "method": {"name": "r²SCAN with spin–orbit coupling, by independent particles, with the shift that would give HSE06's gap without the coupling, and without excitons, local fields or phonons", "program": "dft", "known_error": "In our tests it missed 15 measured gaps of compounds of Tl, Pb or Bi by 0.4 eV on average, mostly too low, and eight refractive indices were 4% too high."}, "notes": ["Each transition is smeared by 0.1 eV, which limits how well an onset is placed.", "If this is a halide perovskite, its gap with the coupling is far too narrow: in our tests by 0.5 eV with germanium, and in static cubic cells by 1.1 to 2.1 with tin and 1.5 with lead.", "The remaining notes are on the crystal's structure and ground state.", "Without spin–orbit coupling, the gap in r²SCAN+rVV10 of a halide of Tl or Pb is typically about 10% too narrow.", "With spin–orbit coupling a gap in r²SCAN+rVV10 is usually too narrow, so it needn't be nearer the real one than the gap without."], "caution": "The crystal's structure or ground state is in some doubt; see the notes after the results.", "values": {"refractive_index_at_long_wavelengths": 1.95, "electronic_permittivity": 3.79, "refractive_index_at_589_nm": 2.04, "refractive_index_at_589_nm_by_polarisation": {"at 26° from b": 1.97, "at 34° from a": 2.03, "at 38° from c": 2.12}, "birefringence_at_long_wavelengths": 0.108, "birefringence_at_589_nm": 0.15, "abbe_number": 11, "onset_of_direct_absorption_at_1_per_μm_eV": 2.89, "onset_above_band_gap_eV": 0.08, "onset_of_direct_absorption_at_10_per_μm_eV": 3.49, "direct_absorption_at_589_nm_per_μm": 0, "efficiency_of_an_ideal_solar_cell_0.5_μm_thick_by_direct_absorption_percent": 5.6}, "structure": {"cell": {"a": 7.3, "b": 7.206, "c": 7.613, "alpha": 66.35, "beta": 64.82, "gamma": 60.65}, "sites": [["Cs", "1a", 0, 0, 0], ["Li", "1a", 0.4723, 0.6359, 0.3465], ["Pb", "1a", 0.1898, 0.2618, 0.3012], ["Pb", "1a", 0.7173, 0.743, 0.7538], ["Cl", "1a", 0.0837, 0.8686, 0.4722], ["Cl", "1a", 0.4082, 0.1292, 0.5894], ["Cl", "1a", 0.471, 0.5033, 0.1008], ["Cl", "1a", 0.5318, 0.9566, 0.0836], ["Cl", "1a", 0.7317, 0.4908, 0.534], ["Cl", "1a", 1.0426, 0.4798, 0.9607]], "relaxed_in": "r²SCAN+rVV10", "starting_structure": "a calculated one from the Alexandria database"}, "ground_state": {"method": "r²SCAN+rVV10", "program": "dft", "energy_above_hull_meV_per_atom": 88, "magnetic_order": "none"}, "notes_on_the_results": {"notes": ["Every transition is moved up by 0.43 eV, which without the coupling would make the least direct gap 3.93 eV, as in HSE06. The coupling narrows r²SCAN's least direct gap by 1.07 eV, to 2.43 eV, which the shift makes 2.86 eV. It narrows r²SCAN's band gap by 0.94 eV, and the same change turns the 3.74 eV in HSE06 into 2.80 eV.", "The polarisations' onsets lie close together: their spread, from where one reaches 1 per μm to where all do, is 0.08 eV.", "Up to 10 eV, the mean ε₂, smoothed by 0.1 eV, has a peak of 3.9 at 5.3 eV.", "Sunlight (AM1.5G) offers 3.1 mA/cm² above the band gap of 2.80 eV, of which a film 500 nm thick on a mirror, with no reflection at its front, absorbs 2.4 by direct transitions. With only the radiative loss of a perfect absorber with that gap, a film's efficiency would be 5.6%.", "Without the coupling, by the same functional and shift, absorption would reach 1 per μm at 3.93 eV, which is 0.19 eV above its band gap of 3.74 eV; the index at 589 nm would be 1.97; the Abbe number would be 18.2; a film's efficiency would be 0.0%.", "The remaining notes are on the crystal's structure and ground state.", "The crystal's relaxation moved far from the starting structure."]}, "run_times": {"this_property": ["r²SCAN single point (10 atoms, 48 k-points): 17 s on 4 vCPUs (Intel Xeon).", "r²SCAN single point (10 atoms, 5×5×5 k-mesh): 15 s on 16 vCPUs (Intel Xeon).", "r²SCAN single point with band energies (10 atoms, 48 k-points, bands at 125 k-points): 15 s on 16 vCPUs (Intel Xeon).", "r²SCAN single point with band energies, 3 runs (10 atoms, 48 k-points): from 19 s (bands at 15 k-points) to 44 s (bands at 30 k-points) on 4 vCPUs (Intel Xeon), summing to 83 s.", "HSE06 single point with band energies (10 atoms, 3×3×3 k-mesh, bands at 7 k-points): 30 s on 16 vCPUs (Intel Xeon).", "r²SCAN+SOC single point with band energies (10 atoms, 48 k-points, with a search for the band edges over many further k-points): 22 s on 16 vCPUs (Intel Xeon).", "r²SCAN+SOC single point with independent-particle optics (10 atoms, 80 k-points, 640-point k-mesh for the optics, 190 bands): 9.6 min on 16 vCPUs (Intel Xeon).", "r²SCAN single point with independent-particle optics (10 atoms, 80 k-points, 640-point k-mesh for the optics, 95 bands): 69 s on 16 vCPUs (Intel Xeon).", "r²SCAN single point with independent-particle optics (10 atoms, 60 k-points, 95 bands, k·p interpolation between the k-points): 99 s on 4 vCPUs (Intel Xeon).", "Together these used 3.4 vCPU-hours."]}}